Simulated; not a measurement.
{"formula": "SrLaGaO4", "space_group": "I4mm", "property": "second-order optical susceptibility", "method": {"name": "r²SCAN perturbation theory to third order, for the electrons at low frequency with the ions held", "program": "The DFT code, with our own scripts for the figures over directions", "known_error": "In our tests on 17 crystals with gaps over 1.5 eV in r²SCAN, a main entry was typically 15% from the one measured with infrared light and at worst 3 times it, in NaNO₂, and small entries were far rougher."}, "notes": ["The response has local fields but no excitons, and keeps r²SCAN's own gap, which is about 3.8 eV on its k-mesh, though a mesh can miss the band edges.", "d is half of χ⁽²⁾, in Voigt's notation with x, y and z along a, b and c. Symmetry, and Kleinman's at low frequency, gives the entries that aren't listed, and all change sign in the inverted crystal.", "A powder's d is Kurtz and Perry's root mean square over orientations, which ignores phase matching. The largest d is a size, without its sign.", "Miller's ratio is the powder's d over the cube of the mean linear susceptibility.", "The remaining notes are on the crystal's structure and ground state.", "The gap in r²SCAN is typically 20 to 30% too narrow, by our tests."], "values": {"powder_d_pm_per_V": 1.78, "largest_d_with_pump_and_harmonic_polarised_alike_pm_per_V": 1.89, "light_polarised_for_that_d": "at θ = 60° from z, at any φ", "d_pm_per_V": {"d31": -1.89, "d33": 1.86}, "refractive_indices_for_light_polarised": {"across c": 2.039, "along c": 2.078}, "miller_ratio_pm_per_V": 0.054}, "measured": ["Measured on SrLaGaO4 (alloy, I4/mmm): refractive index 2.0189 (in the basal plane, ellipsometry at 488 nm).", "Measured on SrLaGaO4 (alloy, I4/mmm): refractive index 2.053 (along c, ellipsometry at 488 nm)."], "structure": {"cell": {"a": 3.849, "c": 12.575}, "sites": [["Sr", "2a", 0, 0, 0], ["La", "2a", 0, 0, 0.2836], ["Ga", "2a", 0, 0, 0.6353], ["O", "2a", 0, 0, 0.4739], ["O", "2a", 0, 0, 0.8068], ["O", "4b", 0, 0.5, 0.147]], "relaxed_in": "r²SCAN", "starting_structure": "a calculated one from the Materials Project"}, "ground_state": {"method": "r²SCAN", "program": "dft", "energy_above_hull_meV_per_atom": 0, "magnetic_order": "none"}, "run_times": {"this_property": ["r²SCAN DFPT Raman tensors and χ⁽²⁾ with their ground state (7 atoms, 4×4×4 k-mesh, 6×6×6 k-mesh for the density and further k-points of its own for the field's response): 17 s on 16 vCPUs (AMD EPYC)."]}}